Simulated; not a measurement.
{"formula": "Ca4Ru2O9", "space_group": "P2_1/c", "property": "band gap and magnetic moments under pressure", "method": {"name": "r²SCAN, from cells of slightly less and more volume with the shape and atoms relaxed, at 0 K", "program": "dft", "known_error": "In our tests of r²SCAN on nine mostly stiff crystals without moments, the gap's dE/d ln V was on average 1.0 eV from the measured one and its dE/dP 7 meV per GPa, though a soft crystal's error per GPa can be many times that, and those tests say nothing of a magnet's slopes."}, "notes": ["The remaining notes are on the crystal's structure and ground state.", "r²SCAN can choose the wrong magnetic order, or give one to a crystal that really has none."], "caution": "Some of these results are doubtful; see the notes after them.", "structure": {"cell": {"a": 13.525, "b": 5.683, "c": 9.541, "beta": 90.92}, "sites": [["Ca", "2a", 0, 0, 0], ["Ca", "2b", 0.5, 0, 0], ["Ca", "4e", 0.0799, 0.0596, 0.332], ["Ca", "4e", 0.2553, 0.5631, 0.512], ["Ca", "4e", 0.4085, 0.059, 0.6641], ["Ru", "4e", 0.1689, 0.5033, 0.1734], ["Ru", "4e", 0.3299, 0.0064, 0.3395], ["O", "4e", 0.0588, 0.1767, 0.6091], ["O", "4e", 0.0938, 0.717, 0.6499], ["O", "4e", 0.1291, 0.0395, 0.8594], ["O", "4e", 0.2151, 0.535, 0.9709], ["O", "4e", 0.2503, 0.2043, 0.2009], ["O", "4e", 0.2847, 0.7062, 0.2363], ["O", "4e", 0.3679, 0.2175, 0.9349], ["O", "4e", 0.4049, 0.6815, 0.966], ["O", "4e", 0.4403, 0.0367, 0.2191]], "relaxed_in": "r²SCAN", "starting_structure": "a guess, made by putting other elements into another crystal's structure, and relaxing or resizing it with learned potentials"}, "values": {"gap_slope_with_pressure_meV_per_GPa": -5.1, "gap_slope_with_log_volume_eV": 0.73, "least_direct_gap_slope_with_log_volume_eV": 0.68, "log_moment_slope_with_log_volume": 0.33, "hydrostatic_bulk_modulus_GPa": 144}, "ground_state": {"method": "r²SCAN", "program": "dft", "energy_above_hull_meV_per_atom": 0, "band_gap_eV": 1.29, "magnetic_order": "antiferromagnetic"}, "notes_on_the_results": {"notes": ["With 2% less and more volume (steps of 0.02 in ln V), and the shape and atoms relaxed, in the same magnetic order, the pressure changes by +3.01 and −2.73 GPa, which is a bulk modulus of 144 GPa. Each 1% of volume changes a by 0.40%, b by 0.25% and c by 0.35%, and the angles too.", "The r²SCAN gap changes by −15 meV when squeezed and by +14 meV when stretched, so dE/d ln V is 0.73 eV and dE/dP is −5.1 meV per GPa.", "The least direct gap changes by −14 meV when squeezed and by +13 meV when stretched, so its dE/d ln V is 0.68 eV and its dE/dP is −4.7 meV per GPa.", "The integral of the spin density's size, which is 0.37 μB per atom, changes by −0.67% when squeezed and by +0.67% when stretched, so d ln m/d ln V is 0.33.", "A slope of under 1 eV in the volume is within the method's error, so even its sign is unsure.", "The remaining notes are on the crystal's structure and ground state.", "Without a U, the gap in r²SCAN of a compound with moments on an open d shell can be several times too narrow.", "The ground state leaves out spin–orbit coupling, which is strong on Ru, and can change or remove the moments, and with them the order and any gap."]}, "run_times": {"this_property": ["r²SCAN relaxation in a fixed cell, 7 runs (60 atoms, 60 k-points, spin-polarised): from 3.0 min (4 steps) to 4.3 min (5 steps) on 16 vCPUs (AMD EPYC), summing to 26 min.", "r²SCAN single point with band energies, 3 runs (60 atoms, 60 k-points, bands at 38 k-points, spin-polarised): 1.9 to 2.9 min each on 16 vCPUs (AMD EPYC), summing to 7.5 min.", "Together these used 8.8 vCPU-hours."]}}